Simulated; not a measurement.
{"formula": "Pd3PtAl3Si", "space_group": "R3", "property": "plasma frequency and Fermi velocity", "method": {"name": "r²SCAN", "program": "The DFT code and BoltzTraP2 26.3.1", "known_error": "In our tests on 28 metals, its plasma frequencies missed the measured ones by 13% in the median and were mostly too high, most of all in the magnets Fe and FeSn, at 1.7 and 2.6 times the measured."}, "notes": ["BoltzTraP2 interpolated the bands from 342 irreducible k-points. The sums over the Fermi surface are at 300 K, without spin–orbit coupling. The plasma frequency is Drude's, unscreened. All electrons are taken to have one mean free path λ, which isn't calculated. Correlations that make electrons heavier are left out."], "structure": {"cell": {"a": 6.916, "c": 8.262}, "sites": [["Pd", "9b", 0.0374, 0.2638, 0], ["Pt", "3a", 0, 0, 0.5227], ["Al", "9b", 0.1089, 0.7077, 0.4279], ["Si", "3a", 0, 0, 0.2227]], "relaxed_in": "r²SCAN", "starting_structure": "a calculated one, made by putting other elements into a structure from the Materials Project or the Crystallography Open Database and relaxing it with the learned potential PET-OMat"}, "values": {"plasma_frequency_eV": 4.4, "rms_fermi_velocity_1e5_m_per_s": 7.08, "resistivity_times_mean_free_path_1e-16_ohm_m2": 19.0, "lowest_plasma_frequency_eV": 4.26, "highest_plasma_frequency_eV": 4.66, "resistivity_times_mean_free_path_along_best_axis_1e-16_ohm_m2": 16.8, "resistivity_times_mean_free_path_along_worst_axis_1e-16_ohm_m2": 20.4}, "ground_state": {"method": "r²SCAN", "program": "dft", "energy_above_hull_meV_per_atom": 18, "magnetic_order": "none"}, "notes_on_the_results": {"notes": ["The plasma frequency is 4.26 eV in the ab plane and 4.66 along c, with a root mean square of 4.40. On their own k-mesh, these sums have 0.21 states per eV and atom at the Fermi level.", "The resistivity times λ is 20.4 × 10⁻¹⁶ Ω m² in the ab plane and 16.8 along c, with a harmonic mean of 19.0."]}, "run_times": {"this_property": ["r²SCAN single point with band energies (8 atoms, 432 k-points, bands at 120 k-points): 23 s on 4 vCPUs (AMD EPYC).", "r²SCAN single point with band energies, 2 runs (8 atoms, 432 k-points): 12 s (bands at 320 k-points) and 13 s (bands at 342 k-points) on 16 vCPUs (AMD EPYC).", "BoltzTraP2, band interpolation and Boltzmann transport, 2 runs (8 atoms, 2 bands): 4 s (120 irreducible k-points) and 4 s (342 irreducible k-points) on 4 vCPUs (AMD EPYC).", "Together these used 8.7 vCPU-minutes."]}}